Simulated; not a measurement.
{"formula": "Ca2ZrMoO6", "space_group": "P2_1/c", "property": "magnetic ground state among collinear orders", "method": {"name": "r²SCAN+U (U = 2.7 eV on Mo)", "program": "dft", "known_error": "On oxides and halides with a U in our tests, it told rightly whether a magnet has a net moment or is an antiferromagnet in 158 of 184, missed measured ordered moments by 0.3 μB on average, and gave an order to 10 of 11 that really have none. Its competing phases and elements may have used one too. Put on one zero, their energies agreed within 0.13 meV per atom in nine of ten, but about one magnetic run in fifty ended in another state."}, "notes": ["The moments are spins alone, and a site's is that within a sphere whose radius is about 0.4 of its atom's shortest bond. That holds only a third to three quarters of a 4d or 5d ion's spin.", "A label such as O2 counts that element's sites, in the structure's order.", "The gap in r²SCAN+U may be too narrow, but a U on Mo or W can also open a gap in a crystal that is really a metal."], "caution": "Some of these results are doubtful; see the notes after them.", "values": {"magnetic_order": "antiferromagnetic", "kind_of_order_is_decided_in_this_method": true, "net_moment_μB_per_formula_unit": 0.0, "site_moments_μB": {"Mo": [1.1, -1.1], "O2": [0.04, -0.04]}, "list_of_orders": [{"order": "spins opposed in none of the Mo–Mo pairs at 5.54 Å, half at 5.60 Å and all at 5.71 Å", "energy_meV_per_magnetic_atom": -3.3}, {"order": "the ground state's order (spins opposed in all of the Mo–Mo pairs at 5.54 Å, half at 5.60 Å and all at 5.71 Å)", "energy_meV_per_magnetic_atom": -3.2}, {"order": "spins opposed in all of the Mo–Mo pairs at 5.54 Å, half at 5.60 Å and none at 5.71 Å", "energy_meV_per_magnetic_atom": -1.4}, {"order": "parallel spins", "energy_meV_per_magnetic_atom": 0}]}, "structure": {"cell": {"a": 5.543, "b": 5.713, "c": 9.645, "beta": 125.28}, "sites": [["Ca", "4e", 0.2656, 0.0519, 0.7492], ["Zr", "2a", 0, 0, 0], ["Mo", "2d", 0.5, 0, 0.5], ["O", "4e", 0.1532, 0.0353, 0.2554], ["O", "4e", 0.2559, 0.7053, 0.0567], ["O", "4e", 0.3588, 0.2095, 0.0538]], "relaxed_in": "r²SCAN+U (U = 2.7 eV on Mo)", "starting_structure": "a calculated one from the Alexandria database"}, "ground_state": {"method": "r²SCAN+U", "program": "dft", "energy_above_hull_meV_per_atom": 8}, "notes_on_the_results": {"notes": ["By their coarse meshes of k-points, the list's energies can be several meV off.", "Spins are opposed in all of the Mo–Mo pairs at 5.54 Å and in half at 5.60 Å. The spins form alternating (1 1 −1) layers, 4.0 Å apart.", "This is the lowest state found from nine collinear starts. The list's distances and energies, per Mo, are from rougher runs with fewer k-points, on the structure relaxed from parallel spins. With the full k-points, and relaxed only where that promised a gain, this state lies 3.1 meV per Mo below parallel spins. Relaxing this order promised next to no gain, so its structure is the one to which the parallel start relaxed. The order that is lowest in the list has no final run to set against this one, so the pattern of the opposed spins is in doubt. The list leaves out further states, from +2.4 up.", "The electrons with a U may settle in several states, and this is the lowest that a search found in this cell."]}}